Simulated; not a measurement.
{"property": "migration barrier of a dopant or an impurity", "host": "TaC", "host_structure": "rock-salt", "guest": "N", "defect": "interstitial N", "definition": "The highest point of the lowest path that was found on which the guest can travel without end in at least one direction, counted from the defect's lowest form (a form is a relaxed local minimum). As for diffusion in equilibrium, the path needn't pass through that form, though a guest that starts there has to get out of it first. The guest may take a host atom's site while that atom stays beside it (within 3.3 Å for the lowest form, unless the path has a lower one, and about 4.7 Å on the way). It leaves out the energy to form the defect, and any trapping at others.", "method": "Plane-wave PAW DFT in our DFT code, on the host's r²SCAN lattice, with the supercell fixed and all atoms free. Forms were relaxed from many starts and joined by climbing-image elastic bands, in r²SCAN at 420 eV, in 128 sites with 2×2×2 k-points. In all it took 32 relaxations and 30 bands in r²SCAN. r²SCAN's barrier is from single points on the deciding structures, at 520 eV with 4×4×4 k-points. It has no spin polarisation. There is no zero-point, thermal, spin–orbit or added dispersion term.", "known_errors": "r²SCAN missed 13 measured barriers of H, C, N and O in elemental metals by 0.18 eV on average (at worst 0.60 too high). No compound was checked. The search can miss a lower form or path. A second one, with other random starts and twice the effort, moved 3 of 97 barriers by over 0.1 eV. VASP, on the same structures, came within 0.02 eV of 18 r²SCAN barriers of closed-shell defects in hosts with a gap, on average, and 0.11 at worst.", "migration_barrier_eV": {"r2SCAN": 1.05}, "r2SCAN_barrier_is_for_travel": "in all three dimensions", "directions": {"about": "These are r²SCAN's as relaxed, and those by extent count from form A. Directions and planes are in the conventional cell, and stand for their equivalents, which together may span more dimensions than one path does. All but the lowest had a lighter search, and so are upper bounds.", "r2SCAN_barriers_by_extent_of_travel_eV": {"in all three dimensions": 1.02}}, "path": {"about": "Structures and energies here are r²SCAN's as relaxed, before the final single points, and energies count from form A. A letter stands for all of a form's copies by symmetry, and a hop may be taken either way. Up to five of the lowest forms are listed, with those on the path. Other atoms than those named may lie well off their sites.", "forms": {"A": {"r2SCAN_energy_eV": 0.0, "is": "N between the sites. Nearest to the guest are 1 C at 1.34 Å and 3 Ta at 2.01 to 2.02 Å."}, "B": {"r2SCAN_energy_eV": 0.18, "is": "N 0.8 Å from a site of C. Nearest to the guest are 1 C at 1.34 Å and 2 Ta at 2.02 Å."}, "C": {"r2SCAN_energy_eV": 0.46, "is": "N 0.3 Å from a site of C, with a displaced C atom 2.4 Å from it. Nearest to the guest are 4 Ta at 2.13 to 2.24 Å, 1 C at 2.41 Å and 2 Ta at 2.59 to 2.60 Å."}, "D": {"r2SCAN_energy_eV": 0.77, "is": "N on a site of C, with a displaced C atom 2.5 Å from it. Nearest to the guest are 4 Ta at 2.18 to 2.29 Å, 2 Ta at 2.49 to 2.50 Å and 1 C at 2.50 Å."}, "E": {"r2SCAN_energy_eV": 0.85, "is": "N between the sites. Nearest to the guest are 4 Ta at 1.98 to 1.99 Å and 4 C at 2.18 Å."}}, "hops": [{"hop": 1, "between": ["E", "A"], "largest_moves": "N by 0.9 Å", "r2SCAN_energies_along_it_eV": [0.85, 1.02, 0.46, 0.04, -0.03], "is_the_highest": true}, {"hop": 2, "between": ["A", "A"], "largest_moves": "N by 1.1 Å", "r2SCAN_energies_along_it_eV": [0.0, 0.12, 0.18, 0.07, 0.02]}], "a_sequence_of_hops_that_repeats": [1, 1, 2], "at_the_highest_saddle": "Nearest to the guest are 1 C at 1.83 Å, 4 Ta at 1.98 to 2.13 Å and 3 C at 2.27 Å."}, "r2SCAN_as_relaxed_by_sites_in_the_supercell_eV": {"128": 1.02}, "structures": {"about": "The cells are the host's r²SCAN ones. The atoms are those within 4.5 Å of the guest, in Å from it, as r²SCAN relaxed them. The saddle needn't lie beside the lowest form.", "space_group": "Fm-3m (225)", "conventional_cell_ang": [[4.462, 0.0, 0.0], [0.0, 4.462, 0.0], [0.0, 0.0, 4.462]], "supercell_ang": [[0.0, 8.924, 8.924], [8.924, 0.0, 8.924], [8.924, 8.924, 0.0]], "lowest_form": ["N 0.00 0.00 0.00", "C 0.82 -0.75 -0.74", "Ta -1.80 -0.64 -0.63", "Ta 0.69 1.79 -0.62", "Ta 0.69 -0.63 1.79", "C -1.68 1.71 -0.59", "C -1.68 -0.60 1.72", "C 0.64 1.71 1.72", "Ta -1.63 1.67 1.68", "Ta 0.69 -0.63 -2.92", "Ta 0.69 -2.93 -0.62", "Ta 2.98 -0.64 -0.63", "C -1.60 -0.59 -2.81", "C -1.60 -2.82 -0.58", "C 0.63 1.64 -2.81", "C 0.63 -2.82 1.65", "C 2.87 1.65 -0.59", "C 2.87 -0.59 1.66", "Ta -1.59 1.63 -2.78", "Ta -1.59 -2.79 1.63", "Ta 2.83 1.63 1.64", "C -3.89 -0.58 -0.58", "C 0.62 3.90 -0.58", "C 0.62 -0.59 3.91", "C 0.62 -2.84 -2.83", "C 2.88 -0.59 -2.83", "C 2.88 -2.84 -0.58", "Ta -3.87 1.67 -0.57", "Ta -3.87 -0.58 1.67", "Ta -1.63 3.89 -0.58", "Ta -1.62 -0.59 3.90", "Ta -1.62 -2.81 -2.80", "Ta 0.62 3.90 1.67", "Ta 0.62 1.66 3.91", "Ta 2.85 1.65 -2.80", "Ta 2.85 -2.81 1.66"], "highest_saddle": ["N 0.00 0.00 0.00", "C -1.06 -1.06 -1.06", "Ta -1.01 -1.01 1.38", "Ta 1.38 -1.00 -1.01", "Ta -1.00 1.38 -1.01", "Ta 1.23 1.23 1.23", "C 1.43 -1.04 1.42", "C -1.04 1.43 1.42", "C 1.43 1.43 -1.04", "Ta -0.95 -3.19 -0.95", "Ta -3.19 -0.95 -0.95", "Ta -0.95 -0.95 -3.19", "C -3.18 -0.94 1.30", "C -0.94 -3.18 1.30", "C -3.18 1.31 -0.94", "C 1.31 -3.18 -0.94", "C 1.31 -0.94 -3.18", "C -0.94 1.31 -3.18", "Ta 1.31 -3.15 1.31", "Ta -3.15 1.31 1.31", "Ta 1.31 1.31 -3.16", "C -0.95 -0.95 3.54", "C 3.54 -0.95 -0.95", "C -0.95 3.54 -0.95", "Ta -0.94 1.31 3.56", "Ta 1.31 -0.94 3.56", "Ta 3.56 -0.94 1.31", "Ta -0.94 3.56 1.31", "Ta 3.56 1.31 -0.94", "Ta 1.31 3.56 -0.94", "C 1.29 1.29 3.50", "C 3.50 1.29 1.29", "C 1.29 3.50 1.29"]}, "warnings_in_any_run_including_those_set_aside": {"cutoff_below_recommended": "The cutoff of 420 eV is below the recommended 500 eV.", "neb_end_point": "The first end point is at least 0.176 eV higher than another geometry on the same side of the energy maximum, so the barrier from this end point is underestimated.", "barrier_in_doubt": "The path is highest at an end point, so it has no barrier, to the accuracy of force_tolerance."}, "run_times": ["a stretch of the search, which is many r²SCAN relaxations and elastic bands, in our DFT code, 5 runs (129 atoms): 487 to 7,003 s each on 16 vCPUs (AMD EPYC).", "r²SCAN single point, at the higher cutoff and on the finer mesh, in our DFT code, 3 runs (129 atoms): 341 to 403 s each on 16 vCPUs (AMD EPYC)."]}